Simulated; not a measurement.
{"formula": "Rb2NpBr4F2", "space_group": "C2/m", "property": "orbital make-up of the electronic states", "method": {"name": "r²SCAN+U (U = 1 eV on Np), with Löwdin's projections of the states", "program": "dft", "known_error": "We haven't tested it with a U on an f shell, and without a U another choice of orbitals often changes a share by 10 to 60% of itself, and typically moves a centre by 0.1 eV, or by 0.3 for an early metal's d and 0.7 for a metal's p."}, "notes": ["The DFT code projects the states on free atoms' orbitals, made orthogonal by Löwdin's method, and our own script averages over energy, so counts and shares are approximate.", "A shell's centre is the mean energy of the middle 80% of its filled states, over all its element's atoms, and its marks are the means around their 10% and 90% points. Its count includes its share of the bonds, so a formally empty shell has one too.", "What a shell has below the lowest energy that is counted, as in the 2s bands of N, O and F, is left out, so its count can be short.", "Energies are from the valence-band top, and states are counted down to −12 eV, or −17 for Rb 4p. A shell may have gaps between its marks, so its centre is a mean and needn't be a level. Weight in a distant band can pull a mark far out, and the centre too.", "The U lowers the filled states of the shell that it acts on and raises the empty ones, so these figures depend on its size.", "In reality the 5f states of Np are much changed by spin–orbit coupling and by correlation, which are left out, so their figures are only a rough guide.", "The shares of the highest filled and the lowest empty state are means over any states that are degenerate with them. Those within 0.3 eV can differ, since a flatter band nearby can outweigh that state.", "The rest of the states lies in shells that aren't named, such as most elements' outer s, or in no orbital, as between the atoms. Most metals' empty p shells aren't projected on, so their neighbours' counts and shares take in part of that weight.", "The d shell of Np is wide enough to take in part of the neighbours' states, so its weight in the filled states can be too high.", "These states are calculated without spin–orbit coupling, which would split Br 4p and Rb 4p.", "The remaining notes are on the crystal's structure and ground state.", "The ground state's moments on neptunium are the spins alone, without the orbital moments that spin–orbit coupling brings. The real moments on neptunium, and their order, may be quite different, or they may vanish.", "r²SCAN+U can choose the wrong magnetic order, or give one to a crystal that really has none."], "caution": "The crystal's structure or ground state is in some doubt; see the notes after the results.", "structure": {"cell": {"a": 12.059, "b": 7.988, "c": 5.932, "beta": 101.83}, "sites": [["Rb", "4i", 0.3294, 0, 0.6722], ["Np", "2a", 0, 0, 0], ["Br", "8j", 0.1044, 0.2565, 0.7934], ["F", "4i", 0.1388, 0, 0.2771]], "relaxed_in": "r²SCAN+U (U = 1 eV on Np)", "starting_structure": "a calculated one from the Alexandria database"}, "values": {"filled_shells": {"Rb 4p": {"electrons_per_atom": 6.0, "centre_eV": -9.62, "lower_mark_eV": -9.7, "upper_mark_eV": -9.6}, "Np 6d": {"electrons_per_atom": 1.5, "centre_eV": -3.02, "lower_mark_eV": -4.6, "upper_mark_eV": -1.5}, "Np 5f": {"electrons_per_atom": 3.7, "centre_eV": -1.2, "lower_mark_eV": -3.4, "upper_mark_eV": -0.5}, "Br 4p": {"electrons_per_atom": 5.5, "centre_eV": -1.53, "lower_mark_eV": -2.5, "upper_mark_eV": -0.7}, "F 2p": {"electrons_per_atom": 5.4, "centre_eV": -4.1, "lower_mark_eV": -5.1, "upper_mark_eV": -3.3}}, "shares_within_0.3_eV_of_the_valence_band_top_percent": {"Br 4p": 77, "Np 5f": 21, "Np 6d": 1, "the rest": 1}, "shares_within_0.3_eV_of_the_conduction_band_bottom_percent": {"Np 5f": 87, "Br 4p": 9, "F 2p": 3, "the rest": 1}, "shares_of_the_highest_filled_state_percent": {"Br 4p": 82, "Np 5f": 18}, "shares_of_the_lowest_empty_state_percent": {"Np 5f": 89, "Br 4p": 6, "F 2p": 3, "the rest": 2}, "other_spins_edge_below_the_valence_band_top_eV": 0.38, "other_spins_edge_above_the_conduction_band_bottom_eV": 0.62, "top_and_bottom_have_opposite_spins": false}, "ground_state": {"method": "r²SCAN+U", "program": "dft", "energy_above_hull_meV_per_atom": 33, "magnetic_order": "ferromagnetic", "kind_of_order_is_decided_in_this_method": false}, "notes_on_the_results": {"notes": ["The highest energy at which Rb 4p holds most of the states is −9.53 eV, and the next band begins 4.40 eV above that.", "The remaining notes are on the crystal's structure and ground state.", "The magnetic order is undecided, since the lowest states are too close to rank with confidence.", "The gap depends on the order: in r²SCAN+U and on the same k-points, another state, with opposed spins and no net moment, has a gap that is 0.19 eV wider.", "The electrons with a U may settle in several states, and this is the lowest that a search found in this cell."]}, "run_times": {"this_property": ["r²SCAN+U single point with density of states (9 atoms, 80 k-points, 810-point k-mesh for the density of states, spin-polarised): 28 s on 16 vCPUs (AMD EPYC)."]}}